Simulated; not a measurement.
{"series": "Rh(MeCp)* → Rh(cyclo[C(CH2)CHCHCHCH])* + H* (MeCp is methylcyclopentadienyl, C6H7), on the clean faces of conductors", "what_changes": "the face", "about": "These values are gathered from the members' own records, and the series may have further members that aren't given here. A pair of members is compared in the methods that have both. The methods disagree on it if two put it in opposite orders, each by more than any stated margin, and it's otherwise too close to tell if one is within that margin. Signs are counted likewise. A percentage is null where the mean size is within the margin. Agreement between methods doesn't show that they're right.", "quantities": [{"quantity": "the reaction's energy, in eV", "methods_and_checks": ["Plane-wave PAW DFT. rev-vdW-DF2 made the structures and vibrations, from starts that learned potentials proposed, and r²SCAN+rVV10, optB88-vdW and RPBE are single points on those structures. optB88-vdW is close kin to rev-vdW-DF2, so their agreement shows little, and RPBE has no dispersion, so it binds large fragments too weakly. A star marks what is adsorbed. Each fragment is alone in its cell on a clean face, where a film that grows is crowded and rough. Energies are electronic, with no zero-point energy unless they say so. Against 9 binding energies of H, O and small molecules on Ru, Rh and Ir, derived from measurements, the mean absolute error was 0.33 eV (29% of the mean size) in rev-vdW-DF2, 0.49 (43%) in r²SCAN+rVV10, 0.33 (29%) in optB88-vdW and 0.29 (25%) in RPBE. In rev-vdW-DF2, all of them were too strong. RPBE's error is mostly that of NH₃ and two alkanes, which it binds too weakly or not at all. In rev-vdW-DF2, 7 differences between them of over 0.2 eV (0.61 on average) were 25% off, and 100% had the right sign. So rev-vdW-DF2 missed our pass mark (0.2 eV and 25%, with differences under 50% off and 85% right in sign). Trends between faces are barely tested. No measured case had a halogen, a precursor or a large ligand, or was on Mo or a compound. In all 26 whole reactions that were checked against tabulated enthalpies (of metal halides, carbonyls and RuO₄), all four methods put the way from the gaseous precursor to the film too far uphill, by a mean 1.6 to 1.9 eV a molecule (47% to 57% of the mean size). Their spread doesn't show this error, and how it's shared among the steps is unknown."], "members": [{"member": "Rh(100)", "note": "Rh(MeCp)* has a ligand that touches its Rh only by another atom than the usual C, which is 3.08 Å away. Rh(MeCp)* has a ring that lies on the slab, and holds its Rh by only one carbon, so it's well on the way to splitting. Rh(cyclo[C(CH2)CHCHCHCH])* has a ring that lies on the slab, and holds its Rh by only one carbon, so it's well on the way to splitting.", "rev-vdW-DF2": -0.45, "r²SCAN+rVV10": -0.5, "optB88-vdW": -0.4, "RPBE": -0.38}, {"member": "Rh(111)", "note": "Rh(cyclo[C(CH2)CHCHCHCH])* has a ring that lies on the slab, and holds its Rh by only one carbon, so it's well on the way to splitting.", "rev-vdW-DF2": -0.25, "r²SCAN+rVV10": -0.43, "optB88-vdW": -0.08, "RPBE": 0.61}, {"member": "Rh(211)", "note": "Rh(MeCp)* has a ring that lies on the slab, and holds its Rh by only one carbon, so it's well on the way to splitting. Rh(cyclo[C(CH2)CHCHCHCH])* has a ring that lies on the slab, and holds its Rh by only one carbon, so it's well on the way to splitting.", "rev-vdW-DF2": -0.37, "r²SCAN+rVV10": -0.46, "optB88-vdW": -0.3, "RPBE": -0.11}], "agreement": {"margin": 0.05, "all methods but RPBE": {"on_each_member's_sign": {"agree": 3, "disagree": 0}, "on_each_pair's_order": {"agree": 1, "disagree": 0, "too_close_to_tell": 2}}, "all methods": {"on_each_member's_sign": {"agree": 2, "disagree": 1}, "on_each_pair's_order": {"agree": 1, "disagree": 0, "too_close_to_tell": 2}}, "r²SCAN+rVV10 against rev-vdW-DF2": {"on_each_member's_sign": {"agree": 3, "disagree": 0}, "on_each_pair's_order": {"agree": 1, "disagree": 0, "too_close_to_tell": 2}, "mean_difference": -0.107, "mean_absolute_difference_as_percent_of_the_mean_size": 29.9, "mean_absolute_difference_in_changes_between_members_as_percent_of_their_mean_size": 65.0}, "optB88-vdW against rev-vdW-DF2": {"on_each_member's_sign": {"agree": 3, "disagree": 0}, "on_each_pair's_order": {"agree": 3, "disagree": 0}, "mean_difference": 0.0967, "mean_absolute_difference_as_percent_of_the_mean_size": 27.1, "mean_absolute_difference_in_changes_between_members_as_percent_of_their_mean_size": 60.0}, "RPBE against rev-vdW-DF2": {"on_each_member's_sign": {"agree": 2, "disagree": 1}, "on_each_pair's_order": {"agree": 3, "disagree": 0}, "mean_difference": 0.397, "mean_absolute_difference_as_percent_of_the_mean_size": 111.2, "mean_absolute_difference_in_changes_between_members_as_percent_of_their_mean_size": 395.0}}}, {"quantity": "the barrier, as the rise from the reactants to the highest of them, the top and the products, in eV", "methods_and_checks": ["Plane-wave PAW DFT. rev-vdW-DF2 made the structures and vibrations, from starts that learned potentials proposed, and r²SCAN+rVV10, optB88-vdW and RPBE are single points on those structures. optB88-vdW is close kin to rev-vdW-DF2, so their agreement shows little, and RPBE has no dispersion, so it binds large fragments too weakly. A star marks what is adsorbed. Each fragment is alone in its cell on a clean face, where a film that grows is crowded and rough. Energies are electronic, with no zero-point energy unless they say so. Against 15 barriers of small molecules on Ru, Rh, Ir and NiAl, derived from measurements (three are those of functionals that match molecular beams, one of them RPBE), the mean absolute error was 0.41 eV (46% of the mean size) in rev-vdW-DF2, 0.50 (55%) in r²SCAN+rVV10, 0.35 (39%) in optB88-vdW and 0.16 (18%) in RPBE. On average rev-vdW-DF2 put the 7 from the gas 0.56 eV (77%) too low, the 5 splittings on the surface 0.29 eV (31%) too low and the 3 recombinations 0.28 eV (22%) too high. In rev-vdW-DF2, 29 differences between them of over 0.2 eV (0.87 on average) were 58% off, and 86% had the right sign. So rev-vdW-DF2 missed our pass mark (0.2 eV and 25%, with differences under 50% off and 85% right in sign). RPBE met it. Trends between faces are barely tested. No measured case had a halogen, a precursor or a large ligand, or was on Mo or a silicide. In all 26 whole reactions that were checked against tabulated enthalpies (of metal halides, carbonyls and RuO₄), all four methods put the way from the gaseous precursor to the film too far uphill, by a mean 1.6 to 1.9 eV a molecule (47% to 57% of the mean size). Their spread doesn't show this error, and how it's shared among the steps is unknown."], "members": [{"member": "Rh(100)", "note": "Rh(MeCp)* has a ligand that touches its Rh only by another atom than the usual C, which is 3.08 Å away. Rh(MeCp)* has a ring that lies on the slab, and holds its Rh by only one carbon, so it's well on the way to splitting. Rh(cyclo[C(CH2)CHCHCHCH])* has a ring that lies on the slab, and holds its Rh by only one carbon, so it's well on the way to splitting. ", "rev-vdW-DF2": 0.47, "r²SCAN+rVV10": 0.49, "optB88-vdW": 0.55, "RPBE": 0.55}, {"member": "Rh(111)", "note": "Rh(cyclo[C(CH2)CHCHCHCH])* has a ring that lies on the slab, and holds its Rh by only one carbon, so it's well on the way to splitting.", "rev-vdW-DF2": 0.85, "r²SCAN+rVV10": 0.81, "optB88-vdW": 0.95, "RPBE": 1.2}, {"member": "Rh(211)", "note": "Rh(MeCp)* has a ring that lies on the slab, and holds its Rh by only one carbon, so it's well on the way to splitting. Rh(cyclo[C(CH2)CHCHCHCH])* has a ring that lies on the slab, and holds its Rh by only one carbon, so it's well on the way to splitting.", "rev-vdW-DF2": 0.55, "r²SCAN+rVV10": 0.57, "optB88-vdW": 0.62, "RPBE": 0.66}], "agreement": {"margin": 0.05, "all methods but RPBE": {"on_each_member's_sign": {"agree": 3, "disagree": 0}, "on_each_pair's_order": {"agree": 3, "disagree": 0}}, "all methods": {"on_each_member's_sign": {"agree": 3, "disagree": 0}, "on_each_pair's_order": {"agree": 3, "disagree": 0}}, "r²SCAN+rVV10 against rev-vdW-DF2": {"on_each_member's_sign": {"agree": 3, "disagree": 0}, "on_each_pair's_order": {"agree": 3, "disagree": 0}, "mean_difference": 0.0, "mean_absolute_difference_as_percent_of_the_mean_size": 4.3, "mean_absolute_difference_in_changes_between_members_as_percent_of_their_mean_size": 15.8}, "optB88-vdW against rev-vdW-DF2": {"on_each_member's_sign": {"agree": 3, "disagree": 0}, "on_each_pair's_order": {"agree": 3, "disagree": 0}, "mean_difference": 0.0833, "mean_absolute_difference_as_percent_of_the_mean_size": 13.4, "mean_absolute_difference_in_changes_between_members_as_percent_of_their_mean_size": 7.9}, "RPBE against rev-vdW-DF2": {"on_each_member's_sign": {"agree": 3, "disagree": 0}, "on_each_pair's_order": {"agree": 3, "disagree": 0}, "mean_difference": 0.18, "mean_absolute_difference_as_percent_of_the_mean_size": 28.9, "mean_absolute_difference_in_changes_between_members_as_percent_of_their_mean_size": 71.1}}}]}